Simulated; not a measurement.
{"formula": "TlCl", "space_group": "Pm-3m", "property": "an error bar on a formation energy", "method": {"name": "BEEF-vdW's ensemble, starting from the crystal as relaxed in r²SCAN+rVV10", "program": "VASP 6.6.1", "settings": {"compare": "elements"}, "run_in": "BEEF-vdW", "as_run": ["Energies in BEEF-vdW, by VASP. Each spread is one standard deviation over its ensemble of functionals, with the structures and densities held.", "The crystal was relaxed again in BEEF-vdW, and its volume grew by 13.8%."], "by_quantity": ["formation energy: BEEF-vdW, with its ensemble's spread"], "in_general": "The crystal, its elements and competing phases are relaxed in BEEF-vdW, a trained functional with an ensemble of variants (Wellendorff et al., 2012). Of our 124 nonmagnetic compounds, 65% had a measured enthalpy within one spread. BEEF-vdW's formation enthalpies were 0.18 eV per atom too shallow for insulators, 0.12 for carbides, nitrides and borides, and about right for intermetallics. The spread misses errors that all variants share, as in NiO. VASP gives the energies, their parts, forces and stresses, and ASE makes the ensemble's members from the parts. Our own scripts step the structures to their minima, take differences between phases, and work out the members' spread and shares."}, "notes": ["Energies in BEEF-vdW, by VASP. Each spread is one standard deviation over its ensemble of functionals, with the structures and densities held.", "It wasn't set against any competing phase."], "caution": "Some of these results are doubtful; see the notes after them.", "structure": {"cell": {"a": 3.794}, "sites": [["Tl", "1a", 0, 0, 0], ["Cl", "1b", 0.5, 0.5, 0.5]], "relaxed_in": "r²SCAN+rVV10", "starting_structure": "a measured one from the Crystallography Open Database"}, "values": {"formation_energy_in_BEEF-vdW_in_eV_per_atom": "-1.149 (relaxed again to a volume 14% larger than its ground state's)", "spread_of_the_formation_energy_over_BEEF-vdW's_ensemble_in_eV_per_atom": "0.17 (relaxed again to a volume 14% larger than its ground state's)"}, "notes_on_the_results": {"notes": ["The crystal was relaxed again in BEEF-vdW, and its volume grew by 13.8%.", "Formation energy: −1.149 eV per atom, with a spread of 0.170, from hcp Tl (space group P6_3/mmc) and Cl₂ molecules.", "In BEEF-vdW the crystal relaxed again to a volume 14% larger than its ground state's. So a difference from a value for the ground state's structure may be partly the structure's."], "on_the_method": {"uncertainty_of_the_calculation": {"formation energy": "0.17 eV per atom"}}}, "run_times": {"this_calculation": ["VASP, BEEF-vdW single point (2 atoms, 5×5×5 k-mesh, light settings): 9 s on 16 vCPUs (Intel Xeon).", "The learned potential PET-OMat, finite-difference Hessian to precondition DFT's relaxation, 2 runs (2 atoms): 9 to 11 s each on 4 vCPUs (AMD EPYC).", "VASP, BEEF-vdW relaxation, 2 runs (2 atoms): 35 s (500 k-points, 3 steps) and 59 s (5×5×5 k-mesh, 5 steps) on 16 vCPUs (AMD EPYC).", "VASP, BEEF-vdW single point with its error ensemble, 3 runs (2 atoms): from 18 s (500 k-points) to 2.6 min (1 k-point) on 16 vCPUs, summing to 3.5 min.", "Together these used 84 vCPU-minutes."]}}